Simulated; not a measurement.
{"formula": "TlMnCl3", "space_group": "Pnma", "property": "electronic permittivity and Born charges", "method": {"name": "HSE06 perturbation theory, with the ions held, on the structure from r²SCAN+U (U = 1.7 eV on Mn), in its magnetic order", "program": "dft", "known_error": "In our tests of HSE06 on 15 magnetic insulators, beside four in which it gave no value or didn't finish, the electronic permittivity was typically 6% from the measured one, and no crystal's mean error was much over 10%, except in two compounds of Eu, whose values were 20 and 51% too high."}, "notes": ["The indices and the reflectance, at normal incidence, hold well below the gap and above the vibrations, and the polarisability is by Clausius and Mossotti's relation. A single permittivity is a mean over directions, and the single index and the reflectance follow from the mean electronic permittivity. The principal indices are listed lowest first, and the birefringence is their spread.", "Tensors have x along a and y in the plane of a and b, and a Born tensor is that of the atom at its site's listed position, with a row for each direction of the field. An element's sites are numbered in the structure's order.", "The structure's stability wasn't tested in HSE06.", "The values leave out spin–orbit coupling.", "The remaining notes are on the crystal's structure and ground state.", "In our tests on five chlorides and bromides, the gap in r²SCAN with a U was up to 1.5 eV too narrow.", "With spin–orbit coupling a gap in r²SCAN+U is usually too narrow, so it needn't be nearer the real one than the gap without.", "r²SCAN+U can choose the wrong magnetic order, or give one to a crystal that really has none."], "caution": "Some of these results are doubtful; see the notes after them.", "values": {"electronic_permittivity": 3.7, "refractive_index": 1.92, "principal_refractive_indices": [1.918, 1.925, 1.928], "birefringence": 0.01, "reflectance_below_the_gap": 0.1, "electronic_polarisability_Å3_per_formula_unit": 14.3, "electronic_permittivity_tensor": [[3.68, 0, 0], [0, 3.72, 0], [0, 0, 3.7]], "born_charges_e": [{"site": "Tl", "mean": 1.83, "tensor": [[1.78, 0, -0.15], [0, 1.87, 0], [-0.17, 0, 1.83]]}, {"site": "Mn", "mean": 2.62, "tensor": [[2.62, -0.06, -0.03], [0, 2.62, -0.01], [-0.01, -0.02, 2.62]]}, {"site": "Cl1", "mean": -1.48, "tensor": [[-1.14, 0, 0.06], [0, -2.08, 0], [0.06, 0, -1.23]]}, {"site": "Cl2", "mean": -1.48, "tensor": [[-1.63, 0.03, -0.45], [0.02, -1.21, 0.04], [-0.44, 0.04, -1.61]]}]}, "measured": ["Measured on TlMnCl3 (G0, cubic perovskite, Pm-3m): refractive index 1.9459 (at 577 nm, 337 K).", "Measured on TlMnCl3 (G0, cubic perovskite, Pm-3m): refractive index 1.9527 (at 546.1 nm, 337 K)."], "structure": {"cell": {"a": 7.092, "b": 10.077, "c": 7.074}, "sites": [["Tl", "4c", 0.0303, 0.25, 0.5052], ["Mn", "4a", 0, 0, 0], ["Cl", "4c", 0.4976, 0.25, 0.4552], ["Cl", "8d", 0.2189, 0.5226, 0.2812]], "relaxed_in": "r²SCAN+U (U = 1.7 eV on Mn)", "starting_structure": "a calculated one from the Materials Project"}, "ground_state": {"method": "r²SCAN+U", "program": "dft", "energy_above_hull_meV_per_atom": 9, "magnetic_order": "antiferromagnetic"}, "notes_on_the_results": {"notes": ["Those differ slightly, which adds to the error of any difference between the runs, and can by itself fail a check.", "The field's k-mesh was a little too coarse. So HSE06's response is corrected by half of the change that PBEsol+U shows from that mesh to a converged one, since HSE06's electronic permittivity changed by about that share in our tests. Uncorrected, the mean electronic permittivity is 3.63.", "The remaining notes are on the crystal's structure and ground state.", "The crystal lies 9 meV per atom above another structure of this formula, one from the Materials Project in space group Pnma too but with its atoms arranged differently."]}, "run_times": {"this_property": ["HSE06 single point (20 atoms, 4 k-points, spin-polarised): 54 s on 16 vCPUs (Intel Xeon).", "HSE06 DFPT permittivity and Born charges with their ground state (20 atoms, 4 k-points, spin-polarised): 10 min on 32 vCPUs (Intel Xeon).", "PBEsol+U single point (20 atoms, 24 k-points, spin-polarised): 24 s on 4 vCPUs (Intel Xeon).", "PBEsol+U single point (20 atoms, 72 k-points, spin-polarised): 24 s on 16 vCPUs (Intel Xeon).", "PBEsol+U single point with band energies, 6 runs (20 atoms, 72 k-points, spin-polarised): from 25 s (bands at 55 k-points) to 41 s (bands at 60 k-points) on 16 vCPUs (Intel Xeon), summing to 3.4 min.", "PBEsol+U DFPT permittivity and Born charges with their ground state (20 atoms, 4 k-points, spin-polarised): 77 s on 16 vCPUs (Intel Xeon).", "PBEsol+U DFPT permittivity and Born charges with their ground state (20 atoms, 24 k-points, further k-points of its own for the field's response, spin-polarised): 96 s on 16 vCPUs (Intel Xeon).", "Together these used 7.6 vCPU-hours."]}}